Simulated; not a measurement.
{"formula": "LaScO2Te", "space_group": "Cmcm", "property": "Bader charges", "method": {"name": "r²SCAN, with Bader's analysis of the density", "program": "our DFT code", "known_error": "In our tests on over 100 crystals, our DFT code's and VASP's mean charges of an element differed by 0.01 e in the median, and by about 0.3 e at most, in perchlorates, where our DFT code's match a calculation with all the electrons."}, "notes": ["A Bader charge is not an oxidation state: in a salt it's usually smaller, and in an alloy it also counts how the atoms share the space.", "Our own script averages the atoms' charges, and gives any maximum of the density on a bond between two like atoms of a non-metal or metalloid to those atoms.", "The values leave out spin–orbit coupling.", "The remaining notes are on the crystal's structure and ground state.", "The gap in r²SCAN is typically 20 to 30% too narrow, by our tests.", "With spin–orbit coupling a gap in r²SCAN is usually too narrow, so it needn't be nearer the real one than the gap without."], "values": {"mean_charges_e": {"La": 2.0, "Sc": 2.02, "O": -1.37, "Te": -1.28}, "mean_basin_volumes_Å3": {"La": 19.4, "Sc": 10.6, "O": 13.4, "Te": 41.9}}, "structure": {"cell": {"a": 5.635, "b": 12.644, "c": 5.538}, "sites": [["La", "4c", 0, 0.1035, 0.25], ["Sc", "4c", 0, 0.4358, 0.25], ["O", "8e", 0.2677, 0, 0], ["Te", "4c", 0, 0.7507, 0.25]], "relaxed_in": "r²SCAN", "starting_structure": "a calculated one from the Alexandria database"}, "ground_state": {"method": "r²SCAN", "program": "our DFT code", "energy_above_hull_meV_per_atom": 86, "magnetic_order": "none"}, "run_times": {"this_property": ["Our DFT code, r²SCAN single point with Bader charges (10 atoms, 200 k-points): 17 s on 4 vCPUs (AMD EPYC)."]}}